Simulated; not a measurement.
{"formula": "Rh2CuIn", "space_group": "P4/mmm", "property": "band gap", "method": {"name": "HSE06, without phonons or spin–orbit coupling", "program": "dft", "known_error": "In our tests HSE06 closed several narrow gaps, of up to 0.3 eV, and an optical one of 0.75 eV. A zero can also be false where the real crystal has a lower symmetry."}, "values": {"band_gap_eV": 0.0, "band_gap_with_spin_orbit_eV": null}, "structure": {"cell": {"a": 3.12, "c": 5.99}, "sites": [["Rh", "2g", 0, 0, 0.2296], ["Cu", "1c", 0.5, 0.5, 0], ["In", "1d", 0.5, 0.5, 0.5]], "relaxed_in": "r²SCAN", "starting_structure": "a calculated one from the Alexandria database"}, "ground_state": {"method": "r²SCAN", "program": "dft", "energy_above_hull_meV_per_atom": 75, "band_gap_eV": 0.0, "magnetic_order": "none"}, "notes_on_the_results": {"notes": ["HSE06 with spin–orbit coupling wasn't run, since so plain a metal would have no gap with it either.", "The remaining notes are on the crystal's structure and ground state.", "Another structure of this formula, one built by analogy with a form of Rh₂CuGa, in space group Fm-3m, lies 21 meV per atom below the crystal."]}, "run_times": {"this_property": ["HSE06 single point with band energies (4 atoms, 405 k-points, bands at 12 k-points): 23 s on 16 vCPUs (Intel Xeon)."]}}